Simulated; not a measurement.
{"formula": "Cs3Sc3PaSe8", "space_group": "R-3m", "property": "electric field gradients and quadrupole couplings", "method": {"name": "r²SCAN+rVV10", "program": "dft", "known_error": "In our tests on 74 crystals, none a known magnet or with a U, 83 quadrupole couplings lay typically 10% from the measured ones, but small ones can be far off, and in four salts with nearly degenerate d orbitals Fe's Mössbauer splittings were mostly 1.6 to 3 times too large."}, "notes": ["The gradients are for atoms at rest. Vzz is the tensor's principal value of largest size. A coupling is the size of eQVzz/h, for the isotope's tabulated quadrupole moment Q (Stone, IAEA, INDC(NDS)-0833, 2021). A site's number counts its element's sites in the structure's order.", "Spin–orbit coupling is left out, which can move the gradients at and beside Pa. In our tests it moved some heavy elements' by next to nothing, and Bi's in Bi₂Se₃ by over half.", "The gradients are those of the magnetic state, whose order, uneven filling of the orbitals or slight distortion can give a site a gradient or an asymmetry that the structure's symmetry forbids. Where it makes a site's atoms differ, the largest is given. An NQR line leaves out the hyperfine field of that order, which would split it.", "The remaining notes are on the crystal's structure and ground state.", "Few compounds of Pa have been made, so a missing competing phase is likelier than usual.", "A partly filled 5f shell has several states in r²SCAN, and a calculation can end in one that is up to 0.1 eV per atom above the lowest, with another gap and another ranking of the magnetic orders.", "r²SCAN puts the filled 5f levels of protactinium too high and the empty ones too low, so the real gap may be much wider than r²SCAN's.", "The ground state's band edges weren't searched for again with spin–orbit coupling, so its gap with that may be too wide. The ground state's two gaps alone don't show whether spin–orbit coupling has inverted the bands.", "With spin–orbit coupling a gap in r²SCAN+rVV10 is usually too narrow, unless the bands are inverted, so it needn't be nearer the real one than the gap without.", "r²SCAN+rVV10 can choose the wrong magnetic order, or give one to a crystal that really has none."], "caution": "The crystal's structure or ground state is in some doubt; see the notes after the results.", "structure": {"cell": {"a": 8.029, "c": 25.11}, "sites": [["Cs", "9d", 0.5, 0, 0.5], ["Sc", "9e", 0.5, 0, 0], ["Pa", "3a", 0, 0, 0], ["Se", "6c", 0, 0, 0.2748], ["Se", "18h", 0.1598, 0.8402, 0.6058]], "relaxed_in": "r²SCAN+rVV10", "starting_structure": "a calculated one from the Alexandria database"}, "values": {"sites": {"Cs": {"Vzz_1e21_V_per_m2": -14.4, "asymmetry": 0.61, "isotope": "133Cs", "quadrupole_coupling_size_MHz": 1.19, "highest_NQR_line_MHz": 0.246}, "Sc": {"Vzz_1e21_V_per_m2": -0.34, "asymmetry": 0.46, "Vzz_axis": "at 59° to its shortest bond (to Se)", "isotope": "45Sc", "quadrupole_coupling_size_MHz": 1.8, "highest_NQR_line_MHz": 0.378}, "Pa": {"Vzz_1e21_V_per_m2": null}, "Se1": {"Vzz_1e21_V_per_m2": -1.38, "asymmetry": 0.0}, "Se2": {"Vzz_1e21_V_per_m2": -4.52, "asymmetry": 0.25}}}, "ground_state": {"method": "r²SCAN+rVV10", "program": "dft", "energy_above_hull_meV_per_atom": 4, "magnetic_order": "antiferromagnetic", "kind_of_order_is_decided_in_this_method": false}, "notes_on_the_results": {"notes": ["In 10²¹ V/m², Vzz comes out as +9.83 (asymmetry 0.00) at Pa. That isn't given as a value, since the f shell may be partly filled, and this calculation can't be relied on for which of its orbitals are filled.", "The remaining notes are on the crystal's structure and ground state.", "The ground state's moments on protactinium are the spins alone, without the orbital moments that spin–orbit coupling brings. The real moments on protactinium, and their order, may be quite different, or they may vanish.", "The magnetic order is undecided, since the lowest states are too close to rank with confidence. The spins lie 8.0 Å or more apart and hardly couple, so they would be paramagnetic at all but the lowest temperatures."]}, "run_times": {"this_property": ["r²SCAN+rVV10 single point with electric field gradients (30 atoms, 64 k-points, spin-polarised): 99 s on 16 vCPUs (Intel Xeon)."]}}